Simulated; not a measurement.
{"formula": "C19H12ClN3O", "space_group": "P-1", "property": "relaxed structure and formation energy", "method": {"name": "r²SCAN+rVV10", "program": "dft", "known_error": "On molecular and organic crystals with hydrogen in our tests, none with a Hubbard U, it put 14 formation energies 0.1 eV per atom below their measured enthalpies, and made volumes 5% too small, on average. Its competing phases and elements may have used any of our builds. Put on one zero, their energies agreed within 0.13 meV per atom in nine of ten, but about one magnetic run in fifty ended in another state."}, "notes": ["The hull is built from a list of measured and predicted phases of these elements, in the same method. Most of those were relaxed by a learned potential and then loosely by DFT, which in a few left the potential's cell as it was.", "The formation energy leaves out zero-point energy, which matters with so much hydrogen.", "The cohesive energy is relative to free atoms, and not to free molecules.", "An organic compound can lie far above the hull and still keep, since its bonds change only over high barriers.", "The groups are judged by their atoms' distances, and leave out bonds to metals.", "A label such as C1 counts that element's sites, in the structure's order.", "The formation energy is relative to graphite, H₂ molecules, O₂ molecules, N₂ molecules and Cl₂ molecules.", "Our list of phases has no other structure of this formula, so none was compared.", "In a crystal of molecules, the gap in r²SCAN+rVV10 was typically 35 to 45% narrower than by G₀W₀ in our tests."], "values": {"formation_energy_eV_per_atom": -0.016, "energy_above_hull_meV_per_atom": 273, "cohesive_energy_eV_per_atom": 5.38, "band_gap_eV": 2.15, "gap_is_direct": false, "least_direct_gap_eV": 2.39, "density_g_per_cm3": 1.57, "volume_Å3_per_atom": 9.82, "magnetic_order": "none", "covalent_groups_of_non_metals_per_formula_unit": {"C19H12ClN3O": 1}, "dimensions_of_bonding": 0, "is_polar": false, "nearest_neighbours_Å": {"C–H": 1.08, "C–O": 1.22, "C–N": 1.32, "C–C": 1.37, "C–Cl": 1.74}, "neighbours": {"C1, C15 and C19": "3 C at 1.40 to 1.47 Å", "C2, C5 and C16": "1 H at 1.08 Å, 1 N at 1.36 Å and 1 C at 1.37 to 1.38 Å (N–C–C 105 to 118°)", "C3, C4, C6, C8, C9, C10, C11 and C12": "1 H at 1.08 to 1.09 Å and 2 C at 1.38 to 1.41 Å (C–C–C 118 to 121°)", "C7 and C18": "1 N at 1.32 to 1.36 Å and 2 C at 1.37 to 1.47 Å", "C13": "2 N at 1.33 and 1.40 Å and 1 C at 1.42 Å", "C14": "1 H at 1.11 Å, 1 O at 1.22 Å and 1 C at 1.46 Å (O–C–C 125°)", "C17": "2 C at 1.39 Å (122° apart) and 1 Cl at 1.74 Å", "H1, H2, H3, H4, H5, H6, H7, H8, H9, H10, H11 and H12": "1 C at 1.08 to 1.11 Å", "O": "1 C at 1.22 Å", "N1 and N2": "2 C at 1.32 to 1.36 Å (105 to 121° apart)", "N3": "3 C (2 at 1.36 and 1 at 1.40 Å)", "Cl": "1 C at 1.74 Å"}, "lowest_mixture_of_other_formulas": [{"formula": "C", "share_of_atoms": 0.528}, {"formula": "NH3·H2O", "space_group": "Pbca", "share_of_atoms": 0.194, "formation_energy_eV_per_atom": -0.675}, {"formula": "NH4Cl", "space_group": "P-43m", "share_of_atoms": 0.167, "formation_energy_eV_per_atom": -0.706, "structure_is_from": "the Materials Project"}, {"formula": "NH3", "space_group": "P2_13", "share_of_atoms": 0.111, "formation_energy_eV_per_atom": -0.365, "structure_is_from": "the Materials Project"}], "energy_above_that_mixture_meV_per_atom": 273}, "structure": {"cell": {"a": 5.936, "b": 11.297, "c": 11.077, "alpha": 95.2, "beta": 102.02, "gamma": 100.78}, "sites": [["C", "2i", 0.006, 0.2586, 0.1003], ["C", "2i", 0.0251, 0.6408, 0.5985], ["C", "2i", 0.0548, 0.6293, 0.9202], ["C", "2i", 0.1576, 0.8488, 0.9547], ["C", "2i", 0.1724, 0.5767, 0.665], ["C", "2i", 0.2389, 0.8052, 0.3259], ["C", "2i", 0.2347, 0.253, 0.1797], ["C", "2i", 0.2479, 0.9232, 0.3008], ["C", "2i", 0.2694, 0.6247, 0.9944], ["C", "2i", 0.3748, 0.844, 0.028], ["C", "2i", 0.3299, 0.0285, 0.6239], ["C", "2i", 0.3358, 0.147, 0.5972], ["C", "2i", 0.3477, 0.7706, 0.6728], ["C", "2i", 0.3393, 0.2726, 0.8737], ["C", "2i", 0.432, 0.7321, 0.0492], ["C", "2i", 0.4158, 0.3537, 0.2137], ["C", "2i", 0.4486, 0.7714, 0.3758], ["C", "2i", 0.457, 0.1297, 0.2878], ["C", "2i", 0.4625, 0.0077, 0.3234], ["H", "2i", 0.0629, 0.4552, 0.1256], ["H", "2i", 0.1108, 0.9351, 0.9386], ["H", "2i", 0.0734, 0.7394, 0.306], ["H", "2i", 0.0882, 0.9529, 0.2621], ["H", "2i", 0.1508, 0.484, 0.6841], ["H", "2i", 0.1544, 0.3938, 0.4528], ["H", "2i", 0.1633, 0.9636, 0.604], ["H", "2i", 0.1752, 0.1748, 0.5552], ["H", "2i", 0.2143, 0.1837, 0.8444], ["H", "2i", 0.3177, 0.5379, 0.0059], ["H", "2i", 0.4134, 0.4427, 0.1857], ["H", "2i", 0.5004, 0.9274, 0.0712], ["O", "2i", 0.2821, 0.3656, 0.8421], ["N", "2i", 0.1314, 0.759, 0.6032], ["N", "2i", 0.2586, 0.1436, 0.2158], ["N", "2i", 0.379, 0.6591, 0.7126], ["Cl", "2i", 0.4358, 0.6213, 0.4036]], "relaxed_in": "r²SCAN+rVV10", "before_relaxation": {"source": "a measured one from the Crystallography Open Database", "space_group": "P-1", "cell": {"a": 5.549, "b": 11.214, "c": 12.527, "alpha": 96.09, "beta": 98.85, "gamma": 98.26}, "sites": [["C", "2i", 0.0206, 0.2567, 0.1061], ["C", "2i", 0.0231, 0.6467, 0.6006], ["C", "2i", 0.0496, 0.6321, 0.9148], ["C", "2i", 0.1267, 0.8485, 0.9488], ["C", "2i", 0.1651, 0.5827, 0.6634], ["C", "2i", 0.2366, 0.8017, 0.3198], ["C", "2i", 0.247, 0.2517, 0.1848], ["C", "2i", 0.2481, 0.9182, 0.2928], ["C", "2i", 0.2566, 0.6278, 0.9897], ["C", "2i", 0.3349, 0.8437, 0.0238], ["C", "2i", 0.3361, 0.0296, 0.6142], ["C", "2i", 0.3449, 0.146, 0.5861], ["C", "2i", 0.3457, 0.7745, 0.6719], ["C", "2i", 0.3805, 0.2712, 0.8729], ["C", "2i", 0.3989, 0.7334, 0.0458], ["C", "2i", 0.4246, 0.3493, 0.2183], ["C", "2i", 0.4431, 0.7705, 0.3797], ["C", "2i", 0.4591, 0.1263, 0.2894], ["C", "2i", 0.4603, 0.0048, 0.3241], ["H", "2i", 0.0446, 0.4399, 0.1223], ["H", "2i", 0.0853, 0.9236, 0.9352], ["H", "2i", 0.0926, 0.7452, 0.298], ["H", "2i", 0.1093, 0.9395, 0.2524], ["H", "2i", 0.1291, 0.5013, 0.6729], ["H", "2i", 0.1308, 0.3862, 0.4405], ["H", "2i", 0.192, 0.9733, 0.5914], ["H", "2i", 0.2082, 0.1677, 0.5444], ["H", "2i", 0.2836, 0.1976, 0.8413], ["H", "2i", 0.3009, 0.553, 0.0026], ["H", "2i", 0.4099, 0.4234, 0.1931], ["H", "2i", 0.4323, 0.9154, 0.0597], ["O", "2i", 0.3163, 0.3623, 0.8445], ["N", "2i", 0.1309, 0.7642, 0.6044], ["N", "2i", 0.2651, 0.1404, 0.2193], ["N", "2i", 0.3723, 0.6639, 0.7094], ["Cl", "2i", 0.4315, 0.6226, 0.4101]]}}, "measured": ["Measured at 270 K: a = 5.549 Å, b = 11.214 Å, c = 12.527 Å, α = 96.09°, β = 98.85° and γ = 98.26° (Goel et al., RSC Advances, 2014; COD 7239459). The relaxed volume is 6.4% smaller. In the measured cell, the relaxed fractional coordinates put every atom but H within 0.24 Å of its measured place, and every H within 0.41 Å. A measured place of H is often rough, above all where it was found with X-rays, which hardly see H and put it too near the atom that it is bonded to."], "notes_on_the_results": {"notes": ["DFT reaches this structure both by itself and after a learned potential has taken the relaxation's first steps. No distortion of lower symmetry was looked for, except any that an order of spins or orbitals brings, so the crystal may be unstable against one.", "Its volume ends 6% smaller and its cell's c ends 12% shorter than in the measured structure from which it began. The calculation leaves out thermal and zero-point expansion.", "The strongest bonds, judged by their lengths, form separate C₁₉H₁₂ON₃Cl groups, and the shortest contact between those is H–H at 2.18 Å. Between atoms other than H it is C–C at 3.08 Å.", "No moments survive from a start with parallel spins.", "The band gap is indirect, from Γ to the zone-boundary point k = (0.5, 0, −0.5). The least direct gap lies at the zone-boundary point k = (0.5, 0, −0.5). Here k is in the reciprocal axes of the conventional cell."]}, "run_times": {"relaxation_and_ground_state": ["The learned potential PET-MAD, first guess at the structure, which DFT may not use (72 atoms): 54 s on 4 vCPUs (AMD EPYC).", "r²SCAN+rVV10 single point, 2 runs (72 atoms, 16 k-points, spin-polarised): 22 to 24 s each on 16 vCPUs (AMD EPYC).", "r²SCAN+rVV10 relaxation, 6 runs (72 atoms): from 14 s (12 k-points, 2 steps) to 98 s (12 k-points, 16 steps) on 16 vCPUs, summing to 4.7 min.", "r²SCAN+rVV10 single point with band energies, 2 runs (72 atoms, 16 k-points): 15 s (bands at 30 k-points) and 33 s (bands at 80 k-points) on 16 vCPUs.", "Together these used 1.7 vCPU-hours."]}}